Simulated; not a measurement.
{"formula": "BiFeO3", "space_group": "C2/c", "property": "Bader charges", "method": {"name": "r²SCAN+U (U = 2.5 eV on Fe), with Bader's analysis of the density", "program": "our DFT code", "known_error": "In our tests on over 100 crystals, our DFT code's and VASP's mean charges of an element differed by 0.01 e in the median, and by about 0.3 e at most, in perchlorates, where our DFT code's match a calculation with all the electrons."}, "notes": ["A Bader charge is not an oxidation state: in a salt it's usually smaller, and in an alloy it also counts how the atoms share the space.", "Our own script averages the atoms' charges, and gives any maximum of the density on a bond between two like atoms of a non-metal or metalloid to those atoms.", "The values leave out spin–orbit coupling.", "The remaining notes are on the crystal's structure and ground state.", "In our tests on oxides, the gap in r²SCAN with a U missed measured ones by 0.5 eV on average, and was about as often too wide as too narrow.", "With spin–orbit coupling a gap in r²SCAN+U is usually too narrow, so it needn't be nearer the real one than the gap without.", "r²SCAN+U can choose the wrong magnetic order, or give one to a crystal that really has none."], "values": {"mean_charges_e": {"Bi": 1.93, "Fe": 1.91, "O": -1.28}, "mean_basin_volumes_Å3": {"Bi": 17.8, "Fe": 7.6, "O": 12.2}}, "structure": {"cell": {"a": 9.579, "b": 5.626, "c": 9.733, "beta": 108.57}, "sites": [["Bi", "8f", 0.1338, 0.1976, 0.6324], ["Fe", "4c", 0.25, 0.25, 0], ["Fe", "4e", 0, 0.2482, 0.25], ["O", "8f", 0.0857, 0.1904, 0.0866], ["O", "8f", 0.1457, 0.0303, 0.8408], ["O", "8f", 0.154, 0.4668, 0.3671]], "relaxed_in": "r²SCAN+U (U = 2.5 eV on Fe)", "starting_structure": "a calculated one from the Alexandria database"}, "ground_state": {"method": "r²SCAN+U", "program": "our DFT code", "energy_above_hull_meV_per_atom": 14, "magnetic_order": "ferrimagnetic"}, "notes_on_the_results": {"notes": ["The remaining notes are on the crystal's structure and ground state.", "Another structure of this formula, a measured one (COD 2102909) in space group R3c, lies 11 meV per atom below the crystal.", "Its opposed Fe moments are equal, as in an antiferromagnet, and it counts as ferrimagnetic only because no symmetry relates their sites."]}, "run_times": {"this_property": ["Our DFT code, r²SCAN+U single point with Bader charges (20 atoms, 192 k-points, spin-polarised): 37 s on 16 vCPUs (AMD EPYC)."]}}